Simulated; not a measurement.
{"formula": "Ca2AuBi", "space_group": "Fm-3m", "property": "lattice thermal conductivity", "of": {"temperature_K": 300}, "method": {"name": "the phonons' Boltzmann equation with three-phonon, four-phonon and isotope scattering, and wave-like tunnelling between branches, on forces from r²SCAN+rVV10", "program": "The DFT code, phono3py 4.13 and FourPhonon 1.3, with our own scripts for the force constants", "known_error": "In our tests near 300 K, some in PBEsol, crystals that were too anharmonic for this method or had imaginary modes came out at 0.3 to 4 times the measured value."}, "notes": ["The crystal is taken as perfectly ordered, and any mixing of its elements on one kind of site, as in a solid solution, would usually lower the conductivity, and greatly if their masses differ widely.", "Wavevectors q are in the reciprocal axes of the conventional cell.", "The vibrations are calculated without spin–orbit coupling, which can shift them with such heavy atoms.", "The remaining notes are on the crystal's structure and ground state.", "The ground state's two gaps alone don't show whether spin–orbit coupling has inverted the bands.", "Without spin–orbit coupling, the gap in r²SCAN+rVV10 of a compound of Pb, Bi or Po can be far wider than the real one, as it is in PbTe and Bi₂Te₃.", "With spin–orbit coupling a gap in r²SCAN+rVV10 is usually too narrow, unless the bands are inverted, so it needn't be nearer the real one than the gap without."], "caution": "Some of these results are doubtful; see the notes after them.", "values": {"conductivity_W_per_m_K": null}, "structure": {"cell": {"a": 7.528}, "sites": [["Ca", "8c", 0.25, 0.25, 0.25], ["Au", "4a", 0, 0, 0], ["Bi", "4b", 0.5, 0.5, 0.5]], "relaxed_in": "r²SCAN+rVV10", "starting_structure": "a calculated one from the Open Quantum Materials Database"}, "ground_state": {"method": "r²SCAN+rVV10", "program": "dft", "energy_above_hull_meV_per_atom": 41, "magnetic_order": "none"}, "notes_on_the_results": {"notes": ["The conductivity isn't settled, since at 300 K the calculated widths of its phonons are on average 24.4% of their frequencies, counting none as over 100%, and we trust this perturbation theory only up to 8%. Without four-phonon scattering, whose calculated rates are unsure once they are so high, the mean width would be 6.0%. The fitted force constants give no imaginary phonon.", "The solution itself came to 0.65 W/(m K), as a mean over directions. That and the figures below may be far off, and count as no values. In our tests, crystals that were too anharmonic mostly came out at 0.4 to 0.9 times their measured conductivities, but CuI at 4 times. The force constants were fitted to the forces in 72 randomly displaced supercells, without the long-range forces of Born charges, which couldn't be calculated.", "The heat capacity is 1.51 MJ/(m³ K). In displacements as large as classical thermal motion's, the cubic forces are 24% of the harmonic ones. The strongest bonds set that figure, which says little of a loosely held atom. Over all the modes, most of which carry little heat, the phonons' widths are on average 24.4% of their frequencies, and would be 6.0% without four-phonon scattering. Four-phonon collisions make 28% of the scattering of those that carry the heat.", "Half of the heat is carried by phonons below 68 cm⁻¹, and nine tenths below 174, in a spectrum that reaches 222 and whose widest gap runs from 80 to 110. Half is carried by free paths of over 2.0 nm, in modes that hold 5.3% of the heat capacity. Half is carried by phonons that are faster than 1.6 km/s, and half by those that live longer than 2.4 ps. These medians follow whichever modes still carry the heat, so more scattering can raise them.", "By frequency, in steps of 20 cm⁻¹ from zero, the shares of the heat are 32, 2, 13, 15, 0, 1, 13, 8, 8 and 6%, with 2% above 200. By branch, counted from the lowest at each wavevector, the first 6 carry 15, 16, 2, 5, 7 and 17%, and the other 6 together 38%.", "These are the 8 modes with the largest shares of the heat on this mesh of 3,375 wavevectors, each with its number of equivalent wavevectors, its frequency, speed and lifetime, and their joint share: branch 2 at q = (1/15, 1/15, 1/15), ×8, 10 cm⁻¹, 1.8 km/s, 84 ps, 8.6%; branch 1 at q = (1/15, 1/15, 1/15), ×8, 10 cm⁻¹, 1.8 km/s, 84 ps, 8.6%; branch 2 at q = (2/15, 0, 0), ×6, 10 cm⁻¹, 1.6 km/s, 41 ps, 2.2%; branch 1 at q = (2/15, 0, 0), ×6, 10 cm⁻¹, 1.6 km/s, 41 ps, 2.2%; branch 2 at q = (2/15, 2/15, 0), ×12, 16 cm⁻¹, 1.5 km/s, 23 ps, 1.9%; branch 2 at q = (1/5, 1/15, 1/15), ×24, 16 cm⁻¹, 1.4 km/s, 12 ps, 1.6%; branch 3 at q = (1/15, 1/15, 1/15), ×8, 16 cm⁻¹, 2.7 km/s, 6.8 ps, 1.6%; branch 1 at q = (1/5, 1/15, 1/15), ×24, 16 cm⁻¹, 1.4 km/s, 12 ps, 1.6%. The modes nearest Γ also stand for the longer waves that the mesh misses, so their shares, and those of the lowest frequencies, depend on the mesh. The four-phonon rates are sampled at random, so the lifetime and share of a mode that is scattered mostly that way can be far off.", "It would be 44% higher without four-phonon scattering, the same with one isotope of each element, and the same by relaxation times. Tunnelling between modes gives 19% of it, or 0.12 W/(m K), which is left out of the shares of the heat above. Our own correction for the longest sound waves, which phono3py's mesh samples poorly, gives 8% of the conductivity. In grains of 100 nm, whose walls scatter every phonon, it is 0.56 W/(m K), or 86% as much. That includes 0.12 W/(m K) of tunnelling, which was calculated again with the walls' scattering added to the modes' widths. Of the heat in those grains, tunnelling aside, half is carried below 73 cm⁻¹ and nine tenths below 178, and the lowest three branches carry 21%. Tunnelling isn't calculated again for the mean values without four-phonon scattering and with one isotope of each element, but is held at 0.12 W/(m K).", "By the fitted force constants, the lowest optical mode at Γ is 40 cm⁻¹, with 59% of its kinetic energy on Au and 34% on Bi; and the lowest mode of the waves that double the cell, at L, is 28 cm⁻¹, moving the atoms mostly across the wavevector, with 99% of its kinetic energy on Au. Under 40 cm⁻¹ the fit can be off by tens of cm⁻¹, and can hide a weak instability. A mode can be low because its atoms are heavy, so these shares needn't show which atom is held most loosely.", "At 300 K its phonons are strongly damped. Heat then also shifts their frequencies, which is left out, and can change the value by a third or more.", "A separate calculation of its harmonic spectrum, by frozen waves, found no imaginary mode at its own wavevectors.", "The remaining notes are on the crystal's structure and ground state.", "Another structure of this formula, one from our own calculations in space group P2_1/m, lies 31 meV per atom below the crystal."]}, "run_times": {"this_property": ["Drawing of randomly displaced supercells: 1 s on 4 vCPUs (AMD EPYC).", "r²SCAN+rVV10 single point, 76 runs: from 8 s (16 atoms, 48 k-points) to 68 s (32 atoms, 4×4×4 k-mesh) on 16 vCPUs (AMD EPYC), summing to 28 min.", "phono3py and FourPhonon, phonon Boltzmann transport with three-phonon scattering and randomly sampled four-phonon processes, after a fit of force constants to given forces (4 atoms, 3,375 three-phonon q-points): 1.9 min on 16 vCPUs (AMD EPYC).", "Together these used 8.0 vCPU-hours."]}}